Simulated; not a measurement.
{"formula": "C20H40Ag2N2O6S8", "space_group": "P-1", "property": "relaxed structure and formation energy", "method": {"name": "r²SCAN+rVV10", "program": "dft", "known_error": "On molecular and organic crystals with hydrogen in our tests, none with a Hubbard U, it put 14 formation energies 0.1 eV per atom below their measured enthalpies, and made volumes 5% too small, on average. Its competing phases and elements may have used any of our builds. Put on one zero, their energies agreed within 0.13 meV per atom in nine of ten, but about one magnetic run in fifty ended in another state."}, "notes": ["The hull is built from a list of measured and predicted phases of these elements, in the same method. Most of those were relaxed by a learned potential and then loosely by DFT, which in a few left the potential's cell as it was.", "In our tests the cohesive energies of 22 transition metals missed by 0.4 eV per atom on average, and a compound carries its elements' errors in proportion.", "The formation energy leaves out zero-point energy, which matters with so much hydrogen.", "The cohesive energy is relative to free atoms, and not to free molecules.", "An organic compound can lie far above the hull and still keep, since its bonds change only over high barriers.", "The groups are judged by their atoms' distances, and leave out bonds to metals.", "A label such as C1 counts that element's sites, in the structure's order.", "The formation energy is relative to fcc Ag, graphite, O₂ molecules, N₂ molecules, H₂ molecules and orthorhombic S₈.", "Our list of phases has no other structure of this formula, so none was compared.", "r²SCAN+rVV10 puts Cu's and Ag's filled d levels too high, so such a compound's gap is typically 0.6 to 1.1 eV too narrow, and can close."], "structure": {"cell": {"a": 8.906, "b": 9.429, "c": 11.041, "alpha": 109.22, "beta": 95.22, "gamma": 117.49}, "sites": [["Ag", "2i", 0.1647, 0.2959, 0.2906], ["C", "2i", 0.0555, 0.4761, 0.6672], ["C", "2i", 0.1333, 0.3812, 0.7108], ["C", "2i", 0.1538, 0.254, 0.5967], ["C", "2i", 0.164, 0.5678, 0.1656], ["C", "2i", 0.2485, 0.4967, 0.0688], ["C", "2i", 0.2848, 0.2048, 0.0038], ["C", "2i", 0.2866, 0.0406, 0.3741], ["C", "2i", 0.3819, 0.1159, 0.0295], ["C", "2i", 0.4096, 0.1177, 0.1681], ["C", "2i", 0.41, 0.2262, 0.4823], ["O", "2i", 0.1502, 0.9575, 0.6917], ["O", "2i", 0.2937, 0.8386, 0.5989], ["O", "2i", 0.4366, 0.1148, 0.7395], ["N", "2i", 0.2934, 0.9696, 0.6765], ["H", "2i", 0.0296, 0.16, 0.5166], ["H", "2i", 0.0458, 0.3023, 0.7566], ["H", "2i", 0.068, 0.6164, 0.4142], ["H", "2i", 0.1466, 0.5716, 0.6341], ["H", "2i", 0.1099, 0.6303, 0.1236], ["H", "2i", 0.1448, 0.1274, -0.0035], ["H", "2i", 0.1484, 0.3846, 0.9776], ["H", "2i", 0.1694, 0.9698, 0.4026], ["H", "2i", 0.1988, 0.1836, 0.6358], ["H", "2i", 0.2607, 0.476, 0.7876], ["H", "2i", 0.2613, 0.6668, 0.2625], ["H", "2i", 0.2943, 0.2168, 0.9095], ["H", "2i", 0.3081, 0.98, 0.9526], ["H", "2i", 0.3361, 0.6009, 0.0418], ["H", "2i", 0.3581, 0.9711, 0.361], ["H", "2i", 0.4519, 0.2182, 0.5749], ["H", "2i", 0.4689, 0.0409, 0.1746], ["H", "2i", 0.4963, 0.2527, 0.2447], ["H", "2i", 0.5129, 0.1792, 0.0147], ["H", "2i", 0.4719, 0.704, 0.5454], ["S", "2i", 0.0138, 0.6072, 0.8068], ["S", "2i", 0.2023, 0.0225, 0.2099], ["S", "2i", 0.3194, 0.3672, 0.523], ["S", "2i", 0.3795, 0.4248, 0.1376]], "relaxed_in": "r²SCAN+rVV10", "before_relaxation": {"source": "a measured one from the Crystallography Open Database", "space_group": "P-1", "cell": {"a": 8.976, "b": 9.584, "c": 11.2, "alpha": 109.83, "beta": 94.43, "gamma": 116.95}, "sites": [["Ag", "2i", 0.1576, 0.2954, 0.2967], ["C", "2i", 0.05, 0.4672, 0.6645], ["C", "2i", 0.1329, 0.3808, 0.7108], ["C", "2i", 0.1587, 0.2557, 0.5993], ["C", "2i", 0.1743, 0.5725, 0.1733], ["C", "2i", 0.255, 0.5002, 0.0743], ["C", "2i", 0.2756, 0.2019, 0.0064], ["C", "2i", 0.2865, 0.0451, 0.3723], ["C", "2i", 0.3711, 0.1117, 0.0287], ["C", "2i", 0.4023, 0.117, 0.1653], ["C", "2i", 0.4091, 0.2271, 0.4788], ["O", "2i", 0.1454, 0.9567, 0.6899], ["O", "2i", 0.2834, 0.8274, 0.6117], ["O", "2i", 0.4252, 0.1027, 0.7292], ["N", "2i", 0.2856, 0.9615, 0.6765], ["H", "2i", 0.0462, 0.1704, 0.5311], ["H", "2i", 0.0589, 0.3172, 0.757], ["H", "2i", 0.059, 0.6219, 0.4064], ["H", "2i", 0.1297, 0.5422, 0.6276], ["H", "2i", 0.13, 0.6345, 0.1409], ["H", "2i", 0.1526, 0.135, 0.0051], ["H", "2i", 0.1618, 0.405, 0.9937], ["H", "2i", 0.1872, 0.9872, 0.4052], ["H", "2i", 0.1973, 0.1922, 0.6346], ["H", "2i", 0.2473, 0.471, 0.7752], ["H", "2i", 0.2646, 0.6566, 0.2582], ["H", "2i", 0.278, 0.2075, 0.9198], ["H", "2i", 0.3035, 0.9894, 0.9637], ["H", "2i", 0.3334, 0.5916, 0.0493], ["H", "2i", 0.3487, 0.9807, 0.3596], ["H", "2i", 0.4501, 0.2183, 0.5591], ["H", "2i", 0.4598, 0.0505, 0.1678], ["H", "2i", 0.4817, 0.238, 0.2302], ["H", "2i", 0.485, 0.165, 0.0101], ["H", "2i", 0.488, 0.7172, 0.5517], ["S", "2i", 0.0027, 0.5959, 0.7999], ["S", "2i", 0.2008, 0.028, 0.2123], ["S", "2i", 0.3186, 0.3665, 0.5237], ["S", "2i", 0.3776, 0.4198, 0.1372]]}}, "values": {"formation_energy_eV_per_atom": -0.164, "energy_above_hull_meV_per_atom": 229, "cohesive_energy_eV_per_atom": 4.08, "band_gap_eV": 3.27, "gap_is_direct": false, "least_direct_gap_eV": 3.3, "density_g_per_cm3": 1.96, "volume_Å3_per_atom": 9.53, "magnetic_order": "none", "covalent_groups_of_non_metals_per_formula_unit": {"C20H40S8": 1, "NO3": 2}, "dimensions_of_bonding": 0, "is_polar": false, "nearest_neighbours_Å": {"C–H": 1.09, "O–N": 1.25, "C–S": 1.81, "Ag–S": 2.49}, "neighbours": {"Ag": "4 S at 2.49 to 2.79 Å and 1 O at 2.80 Å", "C1, C3, C4, C5, C6, C7, C9 and C10": "2 H at 1.09 Å (108 to 110° apart), 1 C at 1.52 Å and 1 S at 1.81 to 1.83 Å (C–C–S 111 to 116°)", "C2 and C8": "2 H at 1.09 to 1.10 Å (107° apart) and 2 C at 1.52 Å (C–C–C 114 to 116°)", "O1": "1 N at 1.26 Å and 1 Ag at 2.80 Å (N–O–Ag 136°)", "O2 and O3": "1 N at 1.25 to 1.26 Å", "N": "3 O (1 at 1.25 and 2 at 1.26 Å)", "H1, H2, H3, H4, H5, H6, H7, H8, H9, H10, H11, H12, H13, H14, H15, H16, H17, H18, H19 and H20": "1 C at 1.09 to 1.10 Å", "S1, S2 and S3": "2 C at 1.81 to 1.82 Å (99 to 100° apart) and 1 Ag at 2.49 to 2.63 Å", "S4": "2 C at 1.82 and 1.83 Å (100° apart) and 1 Ag at 2.79 Å"}, "lowest_mixture_of_other_formulas": [{"formula": "CH4", "space_group": "I-43m", "share_of_atoms": 0.321, "formation_energy_eV_per_atom": -0.258, "structure_is_from": "the Materials Project"}, {"formula": "H2O", "space_group": "R-3", "share_of_atoms": 0.231, "formation_energy_eV_per_atom": -1.067, "structure_is_from": "the Materials Project"}, {"formula": "(NH4)2S5", "space_group": "P2_1/c", "share_of_atoms": 0.192, "formation_energy_eV_per_atom": -0.3, "structure_is_from": "the Materials Project"}, {"formula": "C", "share_of_atoms": 0.192}, {"formula": "AgS2", "space_group": "Pa-3", "share_of_atoms": 0.051, "formation_energy_eV_per_atom": -0.093, "structure_is_by_analogy": true}, {"formula": "Ag2S", "space_group": "P2_1/c", "share_of_atoms": 0.013, "formation_energy_eV_per_atom": -0.107, "structure_is_from": "the Materials Project"}], "energy_above_that_mixture_meV_per_atom": 229}, "measured": ["Measured at 150 K: a = 8.976 Å, b = 9.584 Å, c = 11.200 Å, α = 109.83°, β = 94.43° and γ = 116.95° (Blake et al., Journal of the Chemical Society, Dalton Transactions, 1998; COD 7028122). The relaxed volume is 4.3% smaller. In the measured cell, the relaxed fractional coordinates put every atom within 0.24 Å of its measured place."], "notes_on_the_results": {"notes": ["DFT reaches this structure both by itself and after a learned potential has taken the relaxation's first steps. No distortion of lower symmetry was looked for, except any that an order of spins or orbitals brings, so the crystal may be unstable against one.", "Through its 1 O and 4 S, Ag shares a corner with 1 N. Through its 3 O, N shares a corner with 1 Ag. That count leaves out C.", "The strongest bonds, judged by their lengths, form separate Ag₂C₂₀O₆N₂H₄₀S₈ groups, and the shortest contact between those is H–H at 2.11 Å. Between atoms other than H it is C–O at 3.11 Å.", "No moments survive from a start with parallel spins.", "The band gap is indirect, from the zone-boundary point k = (0, 0, 0.5) to a point near k = (0.03, 0.34, −0.38). The least direct gap lies at a point near k = (0.03, −0.03, 0.39). Here k is in the reciprocal axes of the conventional cell."]}, "run_times": {"relaxation_and_ground_state": ["The learned potential PET-MAD, first guess at the structure, which DFT may not use (78 atoms): 70 s on 4 vCPUs (AMD EPYC).", "r²SCAN+rVV10 single point, 2 runs (78 atoms, 12 k-points, spin-polarised): 10 to 11 s each on 16 vCPUs (AMD EPYC).", "r²SCAN+rVV10 relaxation, 4 runs (78 atoms): from 26 s (18 k-points, 2 steps) to 78 s (12 k-points, 15 steps) on 16 vCPUs (Intel Xeon), summing to 3.8 min.", "r²SCAN+rVV10 single point with band energies, 3 runs (78 atoms, 18 k-points): from 25 s (bands at 69 k-points) to 47 s (bands at 30 k-points) on 16 vCPUs, summing to 1.8 min.", "Together these used 1.7 vCPU-hours."]}}